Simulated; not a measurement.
{"formula": "TaW3", "space_group": "Immm", "property": "surface energy and work function", "of": {"face": "(1 0 1)", "termination": "half a plane of W, with W at 0.76 Å and Ta at 1.51 Å beneath it as cut"}, "method": {"name": "r²SCAN on a slab", "program": "dft", "known_error": "In our r²SCAN tests, work functions were 0.2 eV too low on average and up to 0.7 (37 faces of 16 crystals), and five elements' mean surface energies within 21% of measurement; compounds' are untested."}, "notes": ["The surface stress is rough: in our test on one face of a metal, it went from 0.8 to 1.9 N/m with the mesh and the thickness.", "The cut leaves half of one plane on each side, and a face that ends in a whole plane can have very different values.", "The cut breaks 41.5 W–W (2.74 to 3.22 Å), 18.5 Ta–W (2.77 to 2.80 Å) and 4.6 Ta–Ta (3.20 Å) bonds per nm², for the two new faces together.", "The slab is bare and stoichiometric. A learned potential (PET-OMat) chose its cut and starting positions, from which r²SCAN relaxed it. A reconstruction may have been missed, and no other thickness was tried.", "The values leave out spin–orbit coupling."], "structure": {"cell": {"a": 3.196, "b": 4.516, "c": 9.052}, "sites": [["Ta", "2a", 0, 0, 0], ["W", "2c", 0.5, 0.5, 0], ["W", "4j", 0.5, 0, 0.2535]], "relaxed_in": "r²SCAN", "starting_structure": "a calculated one from the Open Quantum Materials Database", "slab": {"atoms": 40, "thickness_A": 15.1, "surface_cell": {"a": 5.3, "b": 8.3, "gamma": 100.1}}}, "values": {"surface_energy_J_per_m2": 3.92, "work_function_eV": 4.0, "tensile_surface_stress_averaged_over_directions_N_per_m": 3.6, "outer_atoms_move_out_from_slab_middle_A": {"W": -0.22}}, "ground_state": {"method": "r²SCAN", "program": "dft", "energy_above_hull_meV_per_atom": 5, "magnetic_order": "none"}, "notes_on_the_results": {"notes": ["Another cut of this face gives 3.95 J/m², as the mean of its two sides."]}, "run_times": {"this_property": ["The learned potential PET-OMat, first guess at the structure, which DFT may not use (4 atoms): 8 s on 4 vCPUs (AMD EPYC).", "The learned potential PET-OMat, screening and relaxations of candidate slabs, 4 runs (at most 112 atoms): from 23 s (1 face) to 76 s (13 faces) on 16 vCPUs (AMD EPYC), summing to 2.8 min.", "r²SCAN relaxation in a fixed cell (12 atoms, 96 k-points, cell with vacuum, 5 steps): 53 s on 4 vCPUs (Intel Xeon Platinum 8375C).", "r²SCAN relaxation in a fixed cell (16 atoms, 84 k-points, cell with vacuum, 5 steps): 5 s on one H100 GPU.", "r²SCAN relaxation in a fixed cell, 3 runs (cell with vacuum): from 49 s (16 atoms, 84 k-points, 6 steps) to 70 s (40 atoms, 35 k-points, 6 steps) on 16 vCPUs (AMD EPYC), summing to 3.0 min.", "r²SCAN single point, 4 runs: from 23 s (12 atoms, 204 k-points, cell with vacuum) to 75 s (4 atoms, 3,060 k-points) on 4 vCPUs, summing to 2.9 min.", "r²SCAN single point (16 atoms, 187 k-points, cell with vacuum): 4 s on one H100 GPU.", "r²SCAN single point, 4 runs: from 39 s (8 atoms, 1,694 k-points) to 90 s (40 atoms, 77 k-points, cell with vacuum) on 16 vCPUs (AMD EPYC), summing to 3.8 min.", "Together these used 2.8 vCPU-hours and 9 s of an H100.", "These runs were for 5 cuts of its faces together."]}}